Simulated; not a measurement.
{"compound": "Ga2(C5H12N3)2(NMe2)4", "formula": "C18H48Ga2N10", "g_per_mol": 544.1, "ligands_with_charges_guessed_from_their_bond_lengths": {"C5H12N3": "CN(C)C(=[N-])N(C)C, bound by 1 N to 2 metal atoms in the start", "NMe2": "C[N-]C, bound by 1 N in the start"}, "crystal": "This packing is hypothetical. The start is the measured structure of Al2(C5H12N3)2(NMe2)4 (at 203 K, Dornan et al., 2008, doi:10.1039/b803732a; COD 7103276), with its Al replaced by Ga. A real crystal of the compound, if there is one, may pack or join in another way, which would probably make it less volatile. Some of its sites were disordered, and only one of each was kept. As it's used here, it's in P-1 and is made of molecules, with 2 C18H48Ga2N10 in a primitive cell.", "method": "Plane-wave PAW DFT in VASP 6.6.1, at 520 eV, without spin–orbit coupling. rev-vdW-DF2 relaxed the crystal, with its cell and in its starting symmetry unless a mode at Γ proved clearly unstable, and the free molecule. r²SCAN-D4, r²SCAN+rVV10 and, in all but the dearest crystals, PBE0-D4 are single points on those structures. The compound is taken to stay this crystal and to evaporate whole: melting, other crystal forms, the loss of a ligand and decomposition weren't calculated, so a value doesn't show that it can be sublimed. Each molecule is in a cube that keeps it over 9 Å from its images, with a dipole correction. The crystal's k-mesh is 2×2×1 for its energies, in a primitive cell of 8.4×10.3×16.4 Å, and repeats over at least 10.5 Å for its relaxation. PBE0's exact exchange is cut off at 7 Å in both phases. No other size of molecule was tried in the vapour. Its vibrations weren't calculated, so it has no vapour pressure, and the crystal's stability is untested.", "known_errors": ["In a check against measurements, rev-vdW-DF2 met our marks for enthalpies and temperatures, but missed our mark for changes between like compounds. They're mostly halides, carbonyls, cyclopentadienyls and β-diketonates, with no amide or alkoxide. Some vibrations, single points and gases' shapes were redone after its first scores.", "On 69 measured crystals the enthalpy's mean error was 13% in rev-vdW-DF2, 13% in r²SCAN-D4, 19% in r²SCAN+rVV10 and 11% in PBE0-D4, with biases of +8%, +3%, +17% and +3%. Part of that is the measurements', as two of one compound differ by 13% on average, in the 39 that have several. In rev-vdW-DF2 the change between 92 like pairs was off by 14 kJ/mol (81% of its mean size), with the right sign in 40 of the 53 changes of 10 kJ/mol or more.", "On 29, the kelvins at which a measured pressure is reached were off by 8%, 12%, 8% and 12%, in that order of methods, and the pressures by a mean 1.0, 1.6, 1.0 and 1.7 powers of ten. For the 16 metal-organics, hypothetical packings included, log10 of the calculated pressure over the measured one averaged +1.2, +1.9, +0.1 and +2.4, and 9 M(acac)3's entropies of sublimation were 12 to 20% too high, which r²SCAN+rVV10's high enthalpies offset.", "Hypothetical packings were off by 24% in 25 enthalpies and 15% in 6 temperatures, in rev-vdW-DF2. The worst temperature, ZrBr4's, was off by -44%.", "A second DFT program, our DFT code, repeated 44 early crystals' static energies on the same structures. It differed by a mean 1.5% in r²SCAN+rVV10, but was always lower in rev-vdW-DF2: by 4 to 7% for compounds with carbon, and by up to 18% for halides.", "In small crystals, 680 eV (six tested) or finer grids (five) moved the static energies by 0.6% at most. Another 3 Å on the least vacuum and the mesh's least repeat (eleven) moved them by up to 0.3%, or 2% in SbI3. A larger cell for the vibrations moved six crystals' entropies by up to 1.6%, and their lowest optical modes by up to 7%, but in 39 whose first cell had forces of over 0.04 eV/Å it moved the entropy by up to 6%, and in 17 of those a low mode by 10 to 58%. ", "For a random 30 early molecules of over 35 atoms, a longer search of the gas's shapes, from another seed, gained at most 0.6 kJ/mol (0.3% of the static energy). "], "spin": {"net_unpaired_electrons": "0", "about": "No other spin of the crystal's own molecule was calculated. The monomer's spin was chosen separately."}, "sublimation": [{"change": "Ga2(C5H12N3)2(NMe2)4, crystal → Ga2(C5H12N3)2(NMe2)4, gas", "static_energy_kJ_per_mol": {"rev-vdW-DF2": 152.8, "r²SCAN-D4": 141.3, "r²SCAN+rVV10": 163.5, "PBE0-D4": 126.9, "range": "36.6 kJ/mol, 25% of their mean size"}, "enthalpy_at_298_K_kJ_per_mol_guessed_as_2RT_less": {"rev-vdW-DF2": 147.9, "r²SCAN-D4": 136.3, "r²SCAN+rVV10": 158.5, "PBE0-D4": 122.0, "range": "36.5 kJ/mol, 26% of their mean size"}}, {"change": "1/2 Ga2(C5H12N3)2(NMe2)4, crystal → GaC9H24N5 (the monomer), gas", "static_energy_kJ_per_mol": {"rev-vdW-DF2": 180.2, "r²SCAN-D4": 184.9, "r²SCAN+rVV10": 199.0, "PBE0-D4": 176.7, "range": "22.3 kJ/mol, 12% of their mean size"}, "enthalpy_at_298_K_kJ_per_mol_guessed_as_2RT_less": {"rev-vdW-DF2": 175.3, "r²SCAN-D4": 179.9, "r²SCAN+rVV10": 194.0, "PBE0-D4": 171.8, "range": "22.2 kJ/mol, 12% of their mean size"}}], "parts_of_the_first_static_energy_kJ_per_mol": {"parting_the_rigid_molecules_in_rev-vdW-DF2": 160.3, "their_relaxing_in_the_gas_in_rev-vdW-DF2": -7.5, "the_D4_term_of_r²SCAN-D4": 96.4, "the_D4_term_of_PBE0-D4": 147.8}, "in_rev-vdW-DF2": {"mean_bonds_Å": {"relaxed_crystal": {"Ga–N": 1.936}, "gas": {"Ga–N": 1.935}}, "crystal": {"density_g_per_cm3": 1.36, "short_contacts_between_molecules_Å": {"H···H": 2.14, "N···H": 2.65, "C···H": 2.84}, "space_group": "P-1", "hall_symbol": "-P 1", "cell_Å_and_degrees": [8.431, 10.254, 16.353, 82.988, 82.213, 72.142], "fractional_sites": "Ga 0.9844 0.3936 0.2971; Ga 0.0299 0.1281 0.2279; N 0.6876 0.2737 0.4314; N 0.8205 0.0471 0.4073; N 0.2792 0.4304 0.1352; N 0.2337 0.2694 0.0615; N 0.8481 0.5616 0.2515; N 0.0806 0.4177 0.3896; N 0.8457 0.1042 0.1835; N 0.2283 0.9806 0.2207; N 0.9203 0.2219 0.3289; N 0.1061 0.2951 0.1996; C 0.8154 0.1836 0.3862; C 0.2010 0.3295 0.1358; C 0.6337 0.4192 0.4051; C 0.6301 0.2390 0.5171; C 0.6690 0.0058 0.4090; C 0.9742 0.9373 0.3913; C 0.3036 0.4751 0.2121; C 0.2764 0.5328 0.0648; C 0.4040 0.2259 0.0204; C 0.1240 0.1974 0.0397; C 0.7448 0.6732 0.2987; C 0.7959 0.5744 0.1697; C 0.1944 0.2984 0.4288; C 0.1219 0.5417 0.3990; C 0.6929 0.2179 0.1849; C 0.8588 0.0239 0.1149; C 0.2378 0.8379 0.2194; C 0.3745 0.9943 0.2518; H 0.7055 0.4761 0.4307; H 0.5001 0.4609 0.4271; H 0.6492 0.4356 0.3372; H 0.6897 0.1304 0.5354; H 0.4927 0.2595 0.5255; H 0.6629 0.3019 0.5588; H 0.5580 0.0962 0.4103; H 0.6558 0.9340 0.4638; H 0.6749 0.9541 0.3526; H 0.9785 0.8931 0.3323; H 0.9822 0.8545 0.4419; H 0.0826 0.9762 0.3886; H 0.3247 0.3886 0.2602; H 0.1950 0.5598 0.2341; H 0.4152 0.5122 0.2015; H 0.2443 0.4982 0.0100; H 0.3995 0.5518 0.0505; H 0.1820 0.6316 0.0794; H 0.4844 0.2733 0.0461; H 0.4564 0.1127 0.0305; H 0.4057 0.2541 0.9531; H 0.9949 0.2443 0.0662; H 0.1636 0.0870 0.0619; H 0.1273 0.2061 0.9717; H 0.7545 0.7741 0.2683; H 0.7824 0.6626 0.3617; H 0.6087 0.6806 0.3049; H 0.8027 0.6735 0.1355; H 0.6632 0.5735 0.1707; H 0.8760 0.4904 0.1333; H 0.1917 0.3086 0.4960; H 0.3281 0.2814 0.4020; H 0.1605 0.2046 0.4227; H 0.1058 0.5617 0.4654; H 0.0412 0.6316 0.3652; H 0.2542 0.5363 0.3750; H 0.5812 0.1810 0.1885; H 0.6876 0.2916 0.1279; H 0.6787 0.2774 0.2385; H 0.8494 0.0863 0.0536; H 0.7555 0.9756 0.1222; H 0.9782 0.9410 0.1100; H 0.2612 0.7776 0.2807; H 0.3431 0.7855 0.1745; H 0.1216 0.8263 0.2019; H 0.4915 0.9466 0.2121; H 0.3931 0.9426 0.3156; H 0.3654 0.1034 0.2538"}, "gas": {"Ga2(C5H12N3)2(NMe2)4": {"search": "The learned potential OrbMol-v2 relaxed 40 shaken starts, with any groups turned, and no other isomer tried. DFT relaxed the shape that it has in the crystal's start, and the potential's lowest. They ended within 0.3 kJ/mol.", "ligand_atoms_at_bonding_distance": "Ga has 4 N (×2)", "dipole_D": 0.02, "structure_Å": "Ga -0.204 1.465 -0.204; Ga 0.204 -1.465 0.204; N -2.147 0.382 -2.832; N -2.523 -1.688 -1.888; N 1.859 1.687 2.545; N 2.811 -0.380 2.175; N 1.061 2.597 -1.020; N -1.756 2.391 0.327; N 1.035 -2.593 -1.055; N -0.340 -2.395 1.748; N -0.905 -0.253 -0.915; N 0.905 0.253 0.915; C -1.805 -0.505 -1.824; C 1.805 0.505 1.824; C -1.256 1.458 -3.216; C -3.537 0.598 -3.209; C -2.762 -2.360 -3.158; C -2.648 -2.550 -0.730; C 0.698 2.547 2.660; C 3.125 2.361 2.798; C 3.174 -0.598 3.569; C 3.206 -1.454 1.286; C 0.718 3.742 -1.832; C 2.376 2.093 -1.354; C -2.899 1.662 0.833; C -1.763 3.760 0.790; C 1.382 -2.086 -2.366; C 1.846 -3.737 -0.706; C -0.801 -3.765 1.749; C -0.859 -1.668 2.887; H -1.488 2.392 -2.674; H -1.371 1.646 -4.297; H -0.215 1.180 -3.011; H -4.183 -0.128 -2.702; H -3.678 0.504 -4.300; H -3.850 1.615 -2.908; H -2.437 -1.724 -3.988; H -3.831 -2.605 -3.289; H -2.186 -3.304 -3.193; H -1.866 -3.330 -0.716; H -3.633 -3.046 -0.760; H -2.574 -1.961 0.193; H -0.222 1.956 2.575; H 0.691 3.328 1.879; H 0.718 3.041 3.646; H 3.960 1.727 2.480; H 3.245 2.604 3.868; H 3.164 3.305 2.224; H 2.659 0.126 4.210; H 2.872 -1.617 3.876; H 4.264 -0.503 3.721; H 3.011 -1.176 0.243; H 2.663 -2.390 1.511; H 4.286 -1.641 1.411; H 1.414 4.588 -1.646; H -0.301 4.094 -1.618; H 0.775 3.530 -2.928; H 3.157 2.867 -1.193; H 2.462 1.780 -2.423; H 2.632 1.222 -0.733; H -3.853 2.126 0.499; H -2.938 1.635 1.949; H -2.889 0.621 0.477; H -2.654 4.307 0.410; H -0.869 4.303 0.451; H -1.802 3.842 1.903; H 1.230 -2.860 -3.150; H 2.451 -1.771 -2.441; H 0.762 -1.216 -2.626; H 2.942 -3.524 -0.752; H 1.668 -4.582 -1.406; H 1.622 -4.092 0.310; H -1.914 -3.849 1.776; H -0.429 -4.312 2.642; H -0.452 -4.305 0.857; H -0.534 -2.134 3.844; H -1.976 -1.644 2.915; H -0.505 -0.627 2.882"}, "GaC9H24N5 (the monomer)": {"search": "The learned potential OrbMol-v2 relaxed 40 shaken starts, with its groups turned and its ligands swung about the metal. DFT relaxed the shape that it has in the crystal's start, and the potential's lowest. They ended within 0.3 kJ/mol. The potential then pulled loose donor atoms onto the metal, and searched again if that helped. DFT relaxed the result, which gained under 0.3 kJ/mol, if anything.", "net_unpaired_electrons": 0, "ligand_atoms_at_bonding_distance": "Ga has 3 N", "dipole_D": 2.5, "structure_Å": "Ga 0.797 -0.419 0.591; N -0.253 0.985 0.074; N -2.069 0.040 -1.201; N -1.581 2.327 -1.297; N 2.030 -1.093 -0.585; N 0.739 -0.893 2.356; C -1.229 1.084 -0.752; C -2.017 -1.221 -0.493; C -2.326 -0.104 -2.631; C -2.981 2.731 -1.350; C -0.669 3.427 -1.034; C 3.186 -1.897 -0.252; C 1.876 -0.876 -2.009; C -0.053 -0.120 3.293; C 1.315 -2.083 2.944; H -1.997 -1.048 0.591; H -1.135 -1.843 -0.770; H -2.919 -1.803 -0.739; H -2.213 0.863 -3.132; H -3.347 -0.482 -2.805; H -1.614 -0.819 -3.092; H -3.630 1.851 -1.405; H -3.258 3.310 -0.445; H -3.163 3.369 -2.230; H 0.365 3.087 -1.153; H -0.779 3.822 -0.004; H -0.881 4.238 -1.748; H 3.103 -2.938 -0.633; H 3.336 -1.943 0.835; H 4.108 -1.465 -0.695; H 1.700 -1.825 -2.561; H 2.784 -0.412 -2.446; H 1.028 -0.204 -2.210; H 0.560 0.229 4.150; H -0.888 -0.719 3.717; H -0.481 0.764 2.799; H 2.054 -1.840 3.737; H 1.821 -2.698 2.187; H 0.534 -2.716 3.417"}}}, "run_times": ["r²SCAN single point on a molecule, to choose its spin, in VASP (78 atoms): 59 s on 32 vCPUs (AMD EPYC).", "rev-vdW-DF2 relaxation of a crystal and its cell in VASP (156 atoms): 1,954 s on 16 vCPUs (AMD EPYC).", "single points on a crystal, up to r²SCAN+rVV10, in VASP (156 atoms): 673 s on 16 vCPUs (AMD EPYC).", "single points on a crystal, up to PBE0, in VASP (156 atoms): 2,988 s on 16 vCPUs (Intel Xeon).", "rev-vdW-DF2 single point on a molecule in its crystal's shape, in VASP (78 atoms): 166 s on 32 vCPUs (AMD EPYC).", "a search of a molecule's shapes, with the learned potential OrbMol-v2, 4 runs (39 to 78 atoms): 62 to 279 s each on 8 vCPUs (AMD EPYC, Intel Xeon).", "rev-vdW-DF2 relaxation of a molecule in VASP, 2 runs (78 atoms): 639 to 644 s each on 32 vCPUs (AMD EPYC).", "single points on a molecule, up to r²SCAN+rVV10, in VASP (78 atoms): 621 s on 32 vCPUs (Intel Xeon).", "single points on a molecule, up to PBE0, in VASP (78 atoms): 1,270 s on 32 vCPUs (AMD EPYC).", "r²SCAN single point on a molecule, to choose its spin, in VASP (39 atoms): 64 s on 16 vCPUs (AMD EPYC).", "rev-vdW-DF2 relaxation of a molecule in VASP, 3 runs (39 atoms): 520 to 1,155 s each on 16 vCPUs (AMD EPYC).", "single points on a molecule, up to r²SCAN+rVV10, in VASP (39 atoms): 298 s on 16 vCPUs (Intel Xeon).", "single points on a molecule, up to PBE0, in VASP (39 atoms): 158 s on 16 vCPUs (AMD EPYC)."]}